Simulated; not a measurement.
{"formula": "TiNbN2", "space_group": "P4/mmm", "property": "a calculation that gave no result", "of": {"calculation": "a core-hole calculation", "settings": {"element": "Ti", "functional": "hse06"}}, "method": {"name": "a core-hole calculation in HSE06, for the crystal as relaxed in r²SCAN", "program": "dft"}, "caution": "The crystal's structure or ground state is in some doubt; see the notes after the results.", "structure": {"cell": {"a": 3.066, "c": 4.324}, "sites": [["Ti", "1a", 0, 0, 0], ["Nb", "1d", 0.5, 0.5, 0.5], ["N", "1b", 0, 0, 0.5], ["N", "1c", 0.5, 0.5, 0]], "relaxed_in": "r²SCAN", "starting_structure": "an ordered model of a disordered alloy, made by putting other elements into a structure from the Materials Project or the Crystallography Open Database and relaxing it with the learned potential PET-OMat"}, "ground_state": {"method": "r²SCAN", "program": "dft", "energy_above_hull_meV_per_atom": 119, "magnetic_order": "none"}, "notes_on_the_results": {"notes": ["The DFT code gave no binding energy, since with the hole the supercell's moments or occupations changed by more than it allows for a hole.", "The remaining notes are on the crystal's structure and ground state.", "Another structure of this formula, one from the Materials Project in space group R-3m, lies 20 meV per atom below the crystal."]}, "run_times": {"this_calculation": ["HSE06 single point (4 atoms, 512 k-points): 19 s on 16 vCPUs (AMD EPYC).", "HSE06 ΔSCF core-level binding energy from a ground state and a spin-polarised core-hole run, with its final state rejected (64 atoms, 32 k-points): 27 min on 32 vCPUs (AMD EPYC).", "Together these used 15 vCPU-hours."]}}